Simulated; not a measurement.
{"formula": "K2PmErTe4", "space_group": "P2/m", "property": "relaxed structure and formation energy", "method": {"name": "r²SCAN+rVV10", "program": "our DFT code"}, "notes": ["A learned potential took the relaxation's first steps, and DFT finished it. No distortion of lower symmetry was looked for, except any that an order of spins or orbitals brings, so the crystal may be unstable against one.", "The values with spin–orbit coupling rest on a further run, with no atom moved. All the others leave it out. In our tests on six compounds, our DFT code and VASP differed by 0.01 eV per atom on average in the coupling's effect on the formation energy.", "The hull is built from a list of measured and predicted phases of these elements, in the same method. Most of those were relaxed by a learned potential and then loosely by DFT, which in a few left the potential's cell as it was.", "The density takes Pm's mass number as 145.", "A label such as K1 counts that element's sites, in the structure's order.", "The formation energy is relative to bcc K, double hcp Pm, hcp Er (taken without spin, though weak 5d moments would lower that metal by about 20 meV per atom in r²SCAN with 4f frozen) and trigonal Te.", "Our list of phases has no other structure of this formula, so none was compared.", "Pm and Er are calculated as trivalent, with their 4f electrons held in the core, so those moments and levels are left out. Their PAW files are pslibrary's, regenerated with an added f projector that was set by agreement with VASP.", "Holding 4f in the core leaves false steps in formation energy from one lanthanide to the next. The energy above the hull mostly cancels these steps. A frozen 4f shell overstates the lanthanides' contraction. In our r²SCAN tests against measured cells, insulators' volumes were typically 2% too large with Pr or Nd and 1 to 2% too small with Dy to Tm, against 0.5% too large with Y, La or Lu.", "Promethium has no stable isotope, so this crystal is radioactive.", "The gap in r²SCAN+rVV10 is typically 20 to 30% too narrow, by our tests.", "With spin–orbit coupling a gap in r²SCAN+rVV10 is usually too narrow, so it needn't be nearer the real one than the gap without.", "Its values with spin–orbit coupling are our DFT code's without it, plus the changes that VASP finds in r²SCAN, since our DFT code can't add it with our PAW files that hold 4f electrons in the core."], "values": {"formation_energy_eV_per_atom": -1.652, "energy_above_hull_meV_per_atom": 3, "band_gap_eV": 1.51, "gap_is_direct": true, "least_direct_gap_eV": 1.51, "density_g_per_cm3": 5.29, "volume_Å3_per_atom": 35.35, "magnetic_order_without_4f_moments": "none", "formation_energy_with_spin_orbit_eV_per_atom": -1.638, "band_gap_with_spin_orbit_eV": 1.21, "least_direct_gap_with_spin_orbit_eV": 1.21, "dimensions_of_bonding": 3, "is_polar": false, "nearest_neighbours_Å": {"Er–Te": 3.08, "Pm–Te": 3.15, "K–Te": 3.45}, "neighbours": {"K1": "6 Te at 3.51 Å [KTe₆ octahedron, angles 79 to 101°]", "K2": "6 Te at 3.45 Å [KTe₆ octahedron, angles 79 to 101°]", "Pm": "6 Te at 3.15 Å [PmTe₆ octahedron, angles 87 to 93°]", "Er": "6 Te at 3.08 Å [ErTe₆ octahedron, angles 87 to 93°]", "Te1": "1 Er at 3.08 Å, 2 Pm at 3.15 Å and 3 K (2 at 3.45 and 1 at 3.51 Å)", "Te2": "2 Er at 3.08 Å, 1 Pm at 3.15 Å and 3 K (1 at 3.45 and 2 at 3.51 Å)"}, "lowest_mixture_of_other_formulas": [{"formula": "KErTe2", "space_group": "R-3m", "share_of_atoms": 0.5, "formation_energy_eV_per_atom": -1.638, "structure_is_from": "the Materials Project"}, {"formula": "KPmTe2", "space_group": "R-3m", "share_of_atoms": 0.5, "formation_energy_eV_per_atom": -1.674, "structure_is_by_analogy": true}], "energy_above_that_mixture_meV_per_atom": 3}, "structure": {"cell": {"a": 7.777, "b": 4.487, "c": 8.509, "beta": 107.72}, "sites": [["K", "1a", 0, 0, 0], ["K", "1e", 0.5, 0.5, 0], ["Pm", "1f", 0, 0.5, 0.5], ["Er", "1g", 0.5, 0, 0.5], ["Te", "2m", 0.2457, 0, 0.7151], ["Te", "2n", 0.2701, 0.5, 0.2888]], "relaxed_in": "r²SCAN+rVV10", "before_relaxation": {"source": "a calculated one from the Alexandria database", "space_group": "P2/m", "cell": {"a": 7.847, "b": 4.53, "c": 8.652, "beta": 107.59}, "sites": [["K", "1a", 0, 0, 0], ["K", "1e", 0.5, 0.5, 0], ["Pm", "1f", 0, 0.5, 0.5], ["Er", "1g", 0.5, 0, 0.5], ["Te", "2m", 0.2442, 0, 0.7118], ["Te", "2n", 0.2707, 0.5, 0.2917]]}}, "notes_on_the_results": {"notes": ["Through its 6 Te, Pm shares edges with 2 Pm and 4 Er. Through its 6 Te, Er shares edges with 4 Pm and 2 Er. That count leaves out K.", "No moments survive from a start with parallel spins.", "The band gap is direct, at Γ. The conduction bands are as low at the zone-boundary point k = (0.5, 0.5, −0.5), to within 0.01 eV. Here k is in the reciprocal axes of the conventional cell.", "In VASP's r²SCAN, the gap with spin–orbit coupling is 1.24 eV, against 1.54 eV without it. Its band edges weren't searched for again with spin–orbit coupling, so its gap with that may be too wide."], "on_the_method": {"known_error": "On compounds with a large volume per atom in our tests, it missed measured formation enthalpies by 0.06 eV per atom and volumes by 1.7% on average. Its competing phases and elements may have used any of our builds. Put on one zero, their energies agreed within 0.13 meV per atom in nine of ten, but about one magnetic run in fifty ended in another state."}}, "run_times": {"relaxation_and_ground_state": ["The learned potential PET-OMat, first guess at the structure, which DFT may not use (8 atoms): 14 s on 4 vCPUs (AMD EPYC).", "Our DFT code, r²SCAN+rVV10 single point (8 atoms, 32 k-points, spin-polarised): 35 s on 4 vCPUs (Intel Xeon).", "Our DFT code, r²SCAN+rVV10 relaxation (8 atoms, 32 k-points, 6 steps): 24 s on 4 vCPUs (Intel Xeon).", "Our DFT code, r²SCAN+rVV10 relaxation (8 atoms, 140 k-points, 3 steps): 15 s on 16 vCPUs (Intel Xeon).", "Our DFT code, r²SCAN+rVV10 single point with band energies (8 atoms, 32 k-points, bands at 96 k-points): 16 s on 16 vCPUs (Intel Xeon).", "Our DFT code, r²SCAN+rVV10 single point with band energies (8 atoms, 32 k-points, bands at 21 k-points): 13 s on 4 vCPUs (Intel Xeon)."]}}